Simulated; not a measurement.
{"formula": "Mg3Ir", "space_group": "P6_3/mmc", "property": "optical response and colour of a metal", "method": {"name": "r²SCAN", "program": "dft", "known_error": "In our tests on 21 metals, its reflectance near 633 nm missed the measured one by 4 percentage points in the median, but by 19 to 28 in copper, TiN and AuAl₂, and in an earlier test by 38 in VN."}, "notes": ["The spectrum is that of independent particles, without local fields or spin–orbit coupling. The free electrons' damping isn't calculated, but taken as 0.1 eV. The transitions between bands are smeared by 0.1 eV, and their lifetimes, which would smooth peaks and dips, are left out.", "A reflectance is a flat surface's at normal incidence, and the colour is that of its mirror reflection in daylight. They and ε are means over polarisations. The film is free-standing and has that mean ε, and the sunlight is AM1.5G. The sphere is far smaller than the wavelength, and a value for a range is a mean over photon energy. The dip is the lowest clear local minimum from 390 to 750 nm, and its place is only rough.", "The lowest plasmon is taken as the first energy at which ε₁ rises through zero with an ε₂ under 2, or under 5 if that zero is sharp. The strongest peak of energy loss can lie far higher. Over 8 eV ε₁ often grazes zero, so the plasmon can be many eV wide, and another zero could have counted. Its energy hasn't been tested against measurement.", "The remaining notes are on the crystal's structure and ground state.", "A real form can lie above another if it is made at high pressure or temperature. DFT can also misrank two forms, as r²SCAN puts rutile above anatase, and hcp Co above bcc."], "caution": "The crystal's structure or ground state is in some doubt; see the notes after the results.", "structure": {"cell": {"a": 4.551, "c": 8.207}, "sites": [["Mg", "2b", 0, 0, 0.25], ["Mg", "4f", "1/3", "2/3", 0.5779], ["Ir", "2c", "1/3", "2/3", 0.25]], "relaxed_in": "r²SCAN", "starting_structure": "a calculated one from the Materials Project"}, "values": {"unscreened_plasma_energy_of_free_electrons_eV": 4.93, "least_unscreened_plasma_energy_over_polarisations_eV": 4.83, "polarisation_of_plasmon_and_onset": "none, as they are those of the mean ε", "lowest_plasmon_eV": 13.94, "interband_onset_eV": null, "reflectance_percent": {"450 nm": 57, "550 nm": 59, "633 nm": 54, "650 nm": 54}, "permittivity_at_633_nm": {"ε1": -2.6, "ε2": 17}, "dip_in_reflectance": {"wavelength_nm": 660, "reflectance_percent": 54}, "interband_ε2": {"0.5 eV": 50, "0.75 eV": 45, "1 eV": 30, "1.25 eV": 29, "1.5 eV": 20, "2 eV": 17, "3 eV": 12, "5 eV": 4.1}, "plasmonic_quality_−ε1/ε2_at_633_nm": 0.16, "colour_CIELAB": {"L*": 81, "a*": -3, "b*": 1, "C*": 3}, "sunlight_absorbed_by_an_opaque_piece_percent": 36, "daylight_through_a_10_nm_film_percent": 26, "width_of_hyperbolic_range_eV": 0.0, "absorption_of_a_small_sphere_in_water_um2_per_um3": {"400 to 700 nm": 19, "700 to 1350 nm": 5.7}, "mean_interband_ε2_from_800_to_2500_nm": 34}, "ground_state": {"method": "r²SCAN", "program": "dft", "energy_above_hull_meV_per_atom": 16, "magnetic_order": "none"}, "notes_on_the_results": {"notes": ["The free electrons' plasma energy is 4.93 eV (4.8 across c and 5.1 along c). The mean ε₁ first rises through zero at 6.54 eV, but with an ε₂ of 3.2 that is too damped to count as a plasmon. With such a loss a zero counts only if its width is under a fifth of its energy, and this one's width is 2.13 eV. The lowest zero that is sharp, or has little loss, is the plasmon at 13.94 eV.", "Up to 8 eV, the mean ε₂ of the transitions between bands has local peaks of 4.1 at 5.1 eV and 4.2 at 7.0 eV. It is already over 1 at 0.3 eV, the lowest energy that is looked at, so no onset is given. A clear window, in which it stays under 1 just above the plasmon, is looked for only where the plasmon lies under 5 eV.", "At 633 nm, depending on the polarisation, it reflects 54% across c and 56% along c, a contrast of 2 points.", "Between 0.5 and 5 eV, a small sphere of it in water absorbs with its most prominent peak at 4.34 eV, where its cross-section for each volume is 200 μm² per μm³ and ε is −3.3 + 1.9i for the polarisation that absorbs most. The sphere's plasmon needs ε₁ near −3.5 and a small ε₂.", "From 6.87 eV to 7.15 eV, ε₁ is negative for one polarisation and positive for another, and that is the widest of several such stretches. But to count as hyperbolic it has to be larger in size than ε₂ in both, and no such range is 0.05 eV wide. Within that stretch it comes nearest at 6.91 eV, where ε is −0.21 + 4.4i across c and 0.16 + 3.8i along c.", "The remaining notes are on the crystal's structure and ground state.", "The crystal lies 16 meV per atom above another structure of this formula, one from the Materials Project in space group P6_3cm."]}, "run_times": {"this_property": ["r²SCAN single point with independent-particle optics (8 atoms, 600 k-points, 54 empty bands): 21 min on 4 vCPUs (AMD EPYC)."]}}